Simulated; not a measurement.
{"formula": "CsY(BH4)4", "space_group": "I4_1/a", "property": "elastic stiffness", "method": {"name": "r²SCAN, from the stresses under small strains with the atoms relaxed, at 0 K", "program": "dft", "known_error": "In our tests of r²SCAN on semiconductors and insulators without moments, the bulk modulus was typically 6% from the measured one (167 crystals), and the shear modulus 4%, mostly too high (57)."}, "notes": ["The remaining notes are on the crystal's structure and ground state.", "The gap in r²SCAN is typically 20 to 30% too narrow, by our tests."], "caution": "Some of these results are doubtful; see the notes after them.", "structure": {"origin_choice": 2, "cell": {"a": 7.576, "c": 18.629}, "sites": [["Cs", "4a", 0, 0.25, 0.125], ["Y", "4b", 0, 0.25, 0.625], ["B", "16f", 0.1124, -0.0022, 0.6962], ["H", "16f", 0.0435, 0.4712, 0.7099], ["H", "16f", 0.1203, 0.4681, 0.369], ["H", "16f", 0.1271, 0.0801, 0.9805], ["H", "16f", 0.1151, 0.446, 0.543]], "relaxed_in": "r²SCAN", "starting_structure": "a calculated one from the Materials Project"}, "values": {"bulk_modulus_GPa": null, "shear_modulus_GPa": null, "young_modulus_GPa": null, "poisson_ratio": null, "elastically_stable": null, "elastic_constants_GPa": null, "density_g_per_cm3": 1.75}, "ground_state": {"method": "r²SCAN", "program": "dft", "energy_above_hull_meV_per_atom": 0, "magnetic_order": "none"}, "notes_on_the_results": {"notes": ["A strain of about 1% moves atoms by up to 0.33 Å, too far for the stresses to be taken as linear in it, so there are no reliable elastic constants. The crystal is very soft along that motion, or unstable. Atoms of the site H4, counting that element's sites in the structure's order, move furthest, one of them roughly along [20−1], under the strain ε₃ = −1%, ε₄ = −1.5%, ε₆ = −1.5% (x along a and y in the plane of a and b).", "A linear fit to the stresses all the same gives, in GPa, C₁₁ = 9.7, C₁₂ = 9.3, C₁₃ = 6.6, C₃₃ = 11.4, C₄₄ = 4.6, C₆₆ = 0.0, C₁₆ = −3.4 (atoms relaxed under strains of about 1%, x along a and y in the plane of a and b). By those the crystal would be mechanically unstable, but such a fit can't show that it is. These numbers may be far off, and don't count as results."]}, "run_times": {"this_property": ["r²SCAN relaxation in a fixed cell for the elastic constants, 4 runs (44 atoms, 32 k-points): from 25 s (8 steps) to 29 s (7 steps) on 16 vCPUs (AMD EPYC), summing to 1.8 min."]}}